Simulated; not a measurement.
{"formula": "BaRhIn", "space_group": "Pnma", "property": "electric field gradients and quadrupole couplings", "method": {"name": "r²SCAN", "program": "dft", "known_error": "In our tests on 74 crystals, 83 quadrupole couplings of various elements lay typically 10% from the measured ones, and within 25% four times in five, though small ones can be far off."}, "notes": ["The gradients are for atoms at rest. Vzz is the tensor's principal value of largest size. A coupling is the size of eQVzz/h, for the isotope's tabulated quadrupole moment Q (Stone, IAEA, INDC(NDS)-0833, 2021).", "Spin–orbit coupling is left out, which can move the gradients at and beside In. In our tests it moved some heavy elements' by next to nothing, and Bi's in Bi₂Se₃ by over half."], "caution": "Some of these results are doubtful; see the notes after them.", "values": {"sites": {"Ba": {"Vzz_1e21_V_per_m2": 6.85, "asymmetry": 0.79, "isotope": "137Ba", "quadrupole_coupling_size_MHz": 39.1, "highest_NQR_line_MHz": 21.5}, "Rh": {"Vzz_1e21_V_per_m2": -5.64, "asymmetry": 0.4}, "In": {"Vzz_1e21_V_per_m2": -2.23, "asymmetry": 0.62, "Vzz_axis": "at 72° to its shortest bond (to Rh)", "isotope": "115In", "quadrupole_coupling_size_MHz": 41.6, "highest_NQR_line_MHz": 6.71}}}, "structure": {"cell": {"a": 7.901, "b": 4.508, "c": 8.695}, "sites": [["Ba", "4c", 0.0269, 0.25, 0.1747], ["Rh", "4c", 0.294, 0.25, 0.8728], ["In", "4c", 0.1397, 0.25, 0.5618]], "relaxed_in": "r²SCAN", "starting_structure": "a calculated one from the Alexandria database"}, "ground_state": {"method": "r²SCAN", "program": "dft", "energy_above_hull_meV_per_atom": 30, "magnetic_order": "none"}, "notes_on_the_results": {"notes": ["At In, a coarser mesh of k-points changes the gradient by 6%.", "By Löwdin's projections, In's p orbital along the axis of Vzz holds 0.65 electrons, and the two across it 0.62 each on average. These counts move charge from anions to cations, so they compare only between sites with like neighbours, and to about 0.03 electron. In our tests an imbalance of under 0.2 electron followed the gradient poorly.", "At Ba and Rh, a coarser mesh of k-points may change the gradient by up to a quarter, or by 0.04 × 10²¹ V/m² where it is small.", "The remaining notes are on the crystal's structure and ground state.", "The crystal lies 30 meV per atom above another structure of this formula, one from Alexandria in space group P2_1/c."]}, "run_times": {"this_property": ["r²SCAN single point with electric field gradients, 2 runs (12 atoms): 21 s (600 k-points) and 23 s (320 k-points) on 16 vCPUs (Intel Xeon).", "r²SCAN single point (12 atoms, 320 k-points): 27 s on 16 vCPUs (Intel Xeon).", "Together these used 19 vCPU-minutes."]}}